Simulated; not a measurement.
{"film": "amorphous InGaZnO₄ (cooled at 3 K/ps)", "defect": "one added H", "method": "Plane-wave PAW DFT in VASP 6.6.1, with the potentials In_d, Ga_d_GW, Zn, O and H, at 450 eV, in a periodic amorphous cell of about 72 metal atoms, made self-consistent at the one k-point (¼, ¼, ¼). Each run begins with a rough one in PBEsol, which in a charged cell gives a BRMIX warning, as it starts from neutral atoms. Every run is a single point at a structure that r²SCAN relaxed in our DFT code, in a cell that a learned potential had quenched. A defect's structure is a minimum from a search about one site. It needn't be the lowest there, nor its charge the stable one. The cell has one defect for about 100 O, and a uniform background cancels any charge. Its O are matched to the perfect film's by the least movement, which also names any vacant site, and a distance from the defect is from the nearest of that site and its H. r²SCAN and LAK are meta-GGAs, and HSE06 is a screened hybrid. A shift is a core electron's binding energy, as XPS sees it, less its element's mean in the perfect cell. An initial-state shift has no hole, and is that of the depth of r²SCAN's 1s level, for the metals too. A shift with the hole comes from the cost in total energy of taking an electron from one atom's O 1s, In 3d, Ga 2p or Zn 2p shell and out of the cell, while the valence electrons relax, without spin, and the atoms and the other core electrons are held. That cost less the 1s level's depth is set against its mean over eight O, or two atoms of that metal, drawn at random from the perfect cell, and the difference is added to the initial-state shift. A defect's cell is aligned with the perfect one on the levels of the half of the atoms that lie furthest from the defect. The atoms described are any hydroxyl's O, the nearest metal to any H on metal and, where electrons are trapped, the nearby metal or pair of metals whose spheres gain most s electrons in r²SCAN. Beside an H, those must also match the metals that hold the electrons in our DFT code. If that leaves no O or no metal, the most changed one is added, which is that within 4 Å whose 1s level the defect moves most, up or down. In, Ga and Zn count as bonded to O within 2.65, 2.35 and 2.5 Å, and to H within 2.45, 2.2 and 2.25, and H to O within 1.3.", "film's_making": "The film is modelled by 8 cubic, periodic and stoichiometric cells of 168 atoms, with no surface and no hydrogen of their own. A learned potential cooled each from a melt, at 3 K/ps from 1,900 to 700 K, at no pressure. r²SCAN relaxed the cells to zero pressure, though a cube keeps a shear stress of about 1 GPa, and aged them: it put a vacancy (neutral, and +2) or a proton at each O, or a hydride beside each metal atom, relaxed, undid that and relaxed again, and kept any form that was over 0.04 eV lower with no O–O or metal–metal bond. A wider search can still find lower ones. A sputtered or ALD film isn't made so, and its structure may differ.", "known_errors": "An initial-state shift can have the wrong sign beside a defect: in our first 450 or so defects, r²SCAN's hole added 0.4 to 1.0 eV at a hydroxyl, and took 0.3 to 1.0 eV from a metal with trapped electrons, 0.2 ± 0.1 from a hydride's metal and 0.1 ± 0.2 from an O beside a vacancy. Beside a charged defect that was alone, with no free carriers, the shifts would be roughly 0.2 eV higher for each positive charge and lower for each negative one, which can be 100% of them, and that isn't added. The few drawn atoms leave the zero of the shifts with a hole unsure by about 0.04 eV, or 8% of a shift of 0.5 eV. In five defects' cells, a cutoff of 600 eV or four k-points moved r²SCAN's shifts by at most 0.01 eV, or 2% of their mean size. Between gases, such shifts were within about 5% of those of PySCF with all electrons, though each metal had only two or three gases. No larger cell was tried, and no second code has repeated a film.", "lab_check": "Against hydroxyls' measured O 1s shifts in eight crystalline hydroxides and oxyhydroxides, r²SCAN's were 14% (0.16 eV) off on average, mostly too small, which passes our bar of 25%. LAK's and HSE06's were 12% off. In amorphous InGaZnO₄, ZnGa₂O₄ and ZnAl₂O₄, seven separations of O 1s from a metal's line, less the same in that metal's own oxide, were 92% (0.23 eV) off in r²SCAN, which misses that bar, though the sources themselves scatter by 0.1 to 0.3 eV. The shifts of metal–metal bonds in GaSe and InSe had the right sign and were 33% too small, but are too few for a test. No shift at a vacancy or a hydride was checked.", "series": "XPS shifts: added H atoms in amorphous InGaZnO₄ (cooled at 3 K/ps)", "cell": {"name": "cell 2, site 90", "atoms_with_no_defect": "In24 Ga24 Zn24 O96", "side_Å": 12.95, "film's_density_g/cm³": 5.88}, "charge": "−1", "hydrogen_is": "a hydroxyl", "atoms_within_4_Å_of_the_defect_or_described_below,_by_their_numbers_in_this_cell,_xyz_in_Å": "H 168: 0.00 0.00 0.00; O 156: -0.41 0.02 -0.89; O 110: 0.97 0.43 1.56; Ga 45: 1.80 1.56 0.46; In 12: -1.60 -1.88 -0.61; Zn 57: 0.97 -1.58 1.78; In 23: -0.99 2.10 -1.16; O 121: 0.17 -2.56 0.37; O 86: 1.18 2.33 -1.11; O 92: -1.14 2.77 0.82; O 90: 2.10 -1.93 -1.75; O 104: 3.29 0.79 -0.46; Ga 24: 0.74 -1.54 -3.07; Zn 49: 0.35 0.51 3.47; Ga 28: -3.33 -0.71 1.06; O 96: -0.84 -2.39 -2.59; O 76: 2.97 -1.63 1.38; Ga 35: 1.46 -3.30 -0.66; In 6: 2.46 1.17 -2.51; O 145: 0.83 0.23 -3.61; O 97: -2.34 1.44 -2.51; O 149: -0.01 -1.42 3.48; In 0: -2.41 1.99 2.26; O 143: -3.67 1.12 0.71; O 108: 1.90 3.28 1.21", "about_this_form": ["Its H is bonded as at charge +1, and metals nearby trap the two further electrons. Except in Ga-rich films with no In, such forms nearly always lie over their site's form at +1 in HSE06, even with the Fermi level at the conduction edge.", "The film doesn't go back once this defect is undone, so its changes include a lasting rearrangement."], "atoms": [{"line": "O 1s of atom 156", "is": "a hydroxyl's O", "neighbours_(and_how_many_O_each_metal_has)": "In at 2.18 Å (5 O), In at 2.26 Å (4 O); H at 0.975 Å", "from_the_defect_Å": 0.98, "in_the_perfect_film": "Ga at 1.83 Å (4 O), Zn at 2.07 Å (4 O), In at 2.08 Å (5 O)", "moved_from_there_Å": 2.13, "initial-state_shift_in_r²SCAN_eV": -0.09, "of_which_the_change_from_the_perfect_film_eV": 0.01, "shift_with_the_hole_eV": {"r²SCAN": 0.4, "LAK": 0.53, "HSE06": 0.36}}, {"line": "In 3d of atom 12", "is": "a metal with a share of the trapped electrons", "neighbours": "O at 2.14, 2.19, 2.26 and 2.43 Å; nearest metal Ga at 2.67 Å", "from_the_defect_Å": 2.54, "in_the_perfect_film": "O at 2.06, 2.08, 2.14, 2.16 and 2.26 Å; nearest metal Zn at 2.98 Å", "moved_from_there_Å": 0.68, "s_electrons_gained_in_r²SCAN": 0.12, "initial-state_shift_in_r²SCAN_eV": 0.38, "of_which_the_change_from_the_perfect_film_eV": 0.07, "shift_with_the_hole_eV": {"r²SCAN": -0.09, "LAK": -0.06, "HSE06": -0.15}}, {"line": "Ga 2p of atom 28", "is": "a metal with a share of the trapped electrons", "neighbours": "O at 1.87, 1.89 and 1.93 Å; nearest metal In at 2.67 Å", "from_the_defect_Å": 3.57, "in_the_perfect_film": "O at 1.83, 1.84, 1.84 and 1.87 Å; nearest metal Zn at 3.12 Å", "moved_from_there_Å": 0.34, "s_electrons_gained_in_r²SCAN": 0.09, "initial-state_shift_in_r²SCAN_eV": 0.24, "of_which_the_change_from_the_perfect_film_eV": 0.47, "shift_with_the_hole_eV": {"r²SCAN": -0.27, "LAK": -0.3, "HSE06": -0.28}}], "other_atoms_within_4_Å": {"columns": "the atom (and its neighbours), its distance from the defect in Å, its initial-state shift in r²SCAN, and the change in that from the perfect film, in eV", "rows": ["O 110 (GaZn2, was GaZn3) 1.88 0.01 -0.29", "Ga 45 (4 O) 2.43 0.58 0.58", "Zn 57 (4 O) 2.57 0.04 0.21", "In 23 (5 O, was 4 O) 2.59 -0.01 0.04", "O 121 (InGaZn) 2.59 -0.16 0.27", "O 86 (In2Ga2, was In2Ga) 2.84 0.47 0.68", "O 92 (In2Zn) 3.11 -0.47 0.00", "O 90 (Ga2Zn) 3.35 0.50 0.47", "O 104 (In2Ga2, was In2Ga) 3.41 1.07 1.21", "Ga 24 (4 O) 3.51 0.44 0.29", "Zn 49 (4 O) 3.53 0.06 0.00", "O 96 (In3Ga) 3.63 0.17 -0.12", "O 76 (InGaZn2, was InGa2Zn) 3.66 0.53 0.73", "Ga 35 (4 O, was 5 O) 3.67 0.14 0.39", "In 6 (5 O) 3.70 0.52 0.59", "O 145 (InGa2) 3.71 0.60 0.42", "O 97 (In2Zn) 3.73 -0.24 -0.10", "O 149 (InZn3) 3.76 -0.08 0.22", "In 0 (6 O) 3.86 0.21 0.11", "O 143 (InGa2) 3.90 0.04 0.12", "O 108 (Ga3Zn, was Ga3) 3.98 0.98 -0.01"]}, "initial-state_shifts_in_r²SCAN_of_the_cell's_95_O_other_than_a_hydroxyl's": {"mean_change_from_the_perfect_film_of_the_13_within_4_Å_eV": 0.28, "greatest_eV": {"here": 1.07, "at_the_same_sites_in_the_perfect_film": 0.99}, "number_over_+0.8_eV": {"here": 3, "at_the_same_sites_in_the_perfect_film": 5}}, "rough_addition_to_the_shifts_beside_the_defect_if_it_were_alone,_with_no_background_or_free_carriers,_as_a_point_charge_in_the_film's_calculated_static_permittivity_eV": -0.21, "mean_seconds_for_one_hole_on_16_vCPUs,_with_the_last_two_starting_from_r²SCAN's_orbitals": {"the start in PBEsol": 230, "r²SCAN": 490, "LAK": 637, "HSE06": 2572}, "run_times": ["r²SCAN ground state, with core levels and field gradients, in VASP, 2 runs (168 to 169 atoms): 594 to 777 s each on 16 vCPUs (AMD EPYC).", "single points with a core hole in r²SCAN, then LAK, then HSE06, in VASP, 3 runs (169 atoms): 2,597 to 4,774 s each on 16 vCPUs (Intel Xeon).", "LAK ground state, with core levels and field gradients, in VASP (169 atoms): 1,329 s on 16 vCPUs (AMD EPYC).", "HSE06 ground state, with core levels and field gradients, in VASP (169 atoms): 3,322 s on 16 vCPUs (AMD EPYC)."]}